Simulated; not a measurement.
{"step": "Ni(iPr-amd)* → Ni(CH3CH(CH3)NC(CH3)NC(CH3)CH3)* + H*", "abbreviations": {"iPr-amd": "N,N'-diisopropylacetamidinate, C8H17N2"}, "face": "NiAl(110)", "about": "Part of a network of reactions for the thermal atomic layer deposition of NiAl on itself. The slab was cut from the crystal at rev-vdW-DF2's lattice (a = 2.881 Å), and is 6.2 Å thick, with its lowest 50% of atoms held and Al and Ni outermost. In rev-vdW-DF2 it had the lowest surface energy of 8 endings of 5 low-index faces that aren't polar, each in its smallest cell, at chemical potentials midway between those of the film's equilibria with its two neighbouring solids. In rev-vdW-DF2's tests of this slab with Cl, CO and an adatom, a finer k-mesh than the energies' moved an energy of adsorption by up to 0.02 eV (1.2%), a wider cell (where the site was the same) by 0.01 eV (1.1%), and more held layers by 0.04 eV (2.9%), where the percentages are of those energies' mean size.", "method": "Plane-wave PAW DFT in our DFT code. rev-vdW-DF2 made the structures and vibrations, from starts that learned potentials proposed, and r²SCAN+rVV10, optB88-vdW and RPBE are single points on those structures. optB88-vdW is close kin to rev-vdW-DF2, so their agreement shows little, and RPBE has no dispersion, so it binds large fragments too weakly. A star marks what is adsorbed. Each fragment is alone in its cell on a clean face, where a film that grows is crowded and rough. Energies are electronic, with no zero-point energy unless they say so. The slab is Al56Ni56, with its lowest 56 atoms held, in a cell of 1.64 nm² by 25 Å, with a dipole correction. Its k-mesh is 2×2 shifted for structures and 3×3 for energies, which are extrapolated from a Gaussian smearing of 0.2 eV. Each energy had a search for lower electronic states. rev-vdW-DF2's also tested for a magnet, and the other methods have spin only where it found one. Wavenumbers are with the slab held still, so by the reduced mass the stretch of a bond to one of its atoms is too low, by up to about half where that atom is much the lighter. Reactants and products are each at their lowest found, and apart, from runs that aren't among those timed here. Atoms count as bonded within 1.22 times the sum of their covalent radii plus 0.1 Å, and hollows of different stacking aren't told apart.", "search": "The learned potential PET-MAD began 18 scans and 40 guesses with the bonds half made, and refined the lowest, which it also tried at 24 other places. Another learned potential climbed from 32 copies of the lowest tops. DFT tried 4 of the lowest paths, and a lower one may exist. Moves between sites and conformers are taken to be faster than the step. One calculator jumped between all these structures, which is the likely cause of any warning on its trajectory's energy.", "known_errors": ["Against 15 barriers of small molecules on Ru, Rh, Ir and NiAl, derived from measurements (three are those of functionals that match molecular beams, one of them RPBE), the mean absolute error was 0.41 eV (46% of the mean size) in rev-vdW-DF2, 0.50 (55%) in r²SCAN+rVV10, 0.35 (39%) in optB88-vdW and 0.16 (18%) in RPBE. On average rev-vdW-DF2 put the 7 from the gas 0.56 eV (77%) too low, the 5 splittings on the surface 0.29 eV (31%) too low and the 3 recombinations 0.28 eV (22%) too high. In rev-vdW-DF2, 29 differences between them of over 0.2 eV (0.87 on average) were 58% off, and 86% had the right sign. So rev-vdW-DF2 missed our pass mark (0.2 eV and 25%, with differences under 50% off and 85% right in sign). RPBE met it. Trends between faces are barely tested. No measured case had a halogen, a precursor or a large ligand, or was on Mo or a silicide.", "In all 26 whole reactions that were checked against tabulated enthalpies (of metal halides, carbonyls and RuO₄), all four methods put the way from the gaseous precursor to the film too far uphill, by a mean 1.6 to 1.9 eV a molecule (47% to 57% of the mean size). Their spread doesn't show this error, and how it's shared among the steps is unknown.", "A random 162 steps were searched again on PET-MAD alone, about three times as hard and from another seed. In rev-vdW-DF2 its top was over 0.1 eV lower (about 14% of a typical barrier) in 24, and that much higher in 11. Only 10 of the lower ones were converged saddles that lead to the products, and those were at most 0.5 eV lower.", "As a test of the program alone, VASP made r²SCAN+rVV10 single points on the same structures for 1099 steps of smaller fragments without spin. Its barriers differed from our DFT code's by a mean 0.004 eV (0.6% of their mean size), and by at most 0.03."], "outcome": "The top is a saddle that was converged on DFT's forces, with a negative curvature along its mode. DFT relaxations from its two sides gave the structures before and after it. Those could stop at 0.05 eV/Å, so either may be a shelf and no true minimum.", "top_above_the_reactants_eV": {"rev-vdW-DF2": 1.3, "r²SCAN+rVV10": 1.29, "optB88-vdW": 1.39, "RPBE": 1.29, "range": "0.10 eV, 8% of their mean size (0.10 eV without RPBE)"}, "reaction_energy_eV": {"rev-vdW-DF2": 0.49, "r²SCAN+rVV10": 0.31, "optB88-vdW": 0.56, "RPBE": 1.1, "range": "0.79 eV, 128% of their mean size (0.25 eV without RPBE)", "signs": "agree"}, "rates": {"about": "By transition-state theory, at kT/h over the highest in free energy of the top and the two sides, with no tunnelling, diffusion or count of equivalent paths. Where two fragments meet, a constant is per site, and is to be multiplied by both coverages. The adsorbate's atoms vibrate harmonically on a rigid slab, with imaginary modes and those under 50 cm⁻¹ raised to that, which understates the entropy of what is loosely bound.", "°C": [200, 300, 400], "forward": {"rev-vdW-DF2_zero_point_change_to_the_top_eV": -0.2, "rev-vdW-DF2_prefactor_over_the_top_at_300_°C_per_s": "1.2e+13", "log10_rate_constant_per_s": {"rev-vdW-DF2": [1.3, 3.5, 5.0], "r²SCAN+rVV10": [1.4, 3.5, 5.0], "optB88-vdW": [0.3, 2.6, 4.3], "RPBE": [1.4, 3.5, 5.0], "range": [1.1, 0.9, 0.7], "range_without_RPBE": [1.1, 0.9, 0.7]}}, "backward": {"rev-vdW-DF2_zero_point_change_to_the_top_eV": -0.02, "rev-vdW-DF2_prefactor_over_the_top_at_300_°C_per_s": "1.2e+14", "log10_rate_constant_per_s": {"rev-vdW-DF2": [5.6, 7.2, 8.3], "r²SCAN+rVV10": [3.8, 5.7, 7.0], "optB88-vdW": [5.4, 7.0, 8.1], "RPBE": [12.2, 12.6, 12.9], "range": [8.4, 6.9, 5.9], "range_without_RPBE": [1.8, 1.5, 1.3]}}}, "in_rev-vdW-DF2": {"apart": {"Ni(iPr-amd)*": "Ni to 2 Al and 2 Ni; N to 1 Al", "Ni(CH3CH(CH3)NC(CH3)NC(CH3)CH3)*": "Ni to 2 Al and 2 Ni; C to 1 Al; N to 1 Al and 1 Ni", "H*": "H to 1 Al and 2 Ni"}, "along_the_path": {"before": {"eV_against_the_top_on_the_structures_mesh": -0.67, "parting_C8–H9_Å": 1.11, "bonded": "Ni to 2 Al and 2 Ni"}, "top": {"eV_against_the_top_on_the_structures_mesh": 0.0, "parting_C8–H9_Å": 1.65, "bonded": "Ni to 2 Al and 2 Ni; H to 1 Ni"}, "after": {"eV_against_the_top_on_the_structures_mesh": -0.62, "parting_C8–H9_Å": 3.96, "bonded": "Ni to 2 Al and 2 Ni; H to 1 Al and 2 Ni"}}, "at_the_top": {"bonds_to_the_slab_Å": {"Ni1–Al(s)": [2.39, 2.73], "Ni1–Ni(s)": [2.4, 2.41], "H9–Ni(s)": [1.67]}, "own_bonds_Å": {"C2–C6": 1.5, "Ni1–N7": 2.06, "C6–N7": 1.37, "N7–C8": 1.36, "C8–C10": 1.51, "C8–C14": 1.51, "Ni1–N18": 1.95, "C6–N18": 1.31, "N18–C19": 1.46, "C19–C21": 1.53, "C19–C25": 1.53}, "bader_charge_e": -0.47, "bader_charges_e": {"Ni1": -0.06, "C2": 0.02, "C6": 1.0, "N7": -1.15, "C8": 0.48, "C10": 0.01, "C14": 0.02, "N18": -1.13, "C19": 0.36, "C21": 0.03, "C25": 0.02}, "work_function_eV": {"clean": 4.87, "with_it": 3.9}, "d_band_centre_of_the_bonded_atoms_when_clean_eV": -1.54, "largest_move_of_a_slab_atom_Å": 0.13, "wavenumbers_cm-1": "657i 38 44 61 62 79 87 115 129 162 163 170 181 194 207 232 242 258 273 286 324 337 367 385 417 452 502 548 654 663 734 780 793 838 875 901 912 928 934 965 999 1005 1064 1106 1117 1127 1161 1211 1267 1298 1332 1339 1344 1348 1351 1366 1393 1407 1418 1424 1428 1434 1437 1442 1446 1453 1459 1546 2889 2902 2925 2938 2942 2956 2963 2990 3000 3005 3006 3016 3018 3020 3036 3063", "structure_Å": "Ni1 0.00 0.00 1.62; C2 -0.21 2.18 4.91; H3 -0.20 3.26 4.70; H4 0.64 1.94 5.55; H5 -1.13 1.94 5.46; C6 -0.15 1.37 3.64; N7 -1.25 0.83 3.02; C8 -2.51 1.33 2.97; H9 -2.76 1.68 1.38; C10 -3.60 0.30 3.10; H11 -4.56 0.64 2.70; H12 -3.73 0.06 4.17; H13 -3.31 -0.65 2.61; C14 -2.87 2.71 3.48; H15 -2.11 3.46 3.19; H16 -2.96 2.72 4.58; H17 -3.83 3.02 3.06; N18 0.94 0.94 3.04; C19 2.33 1.20 3.40; H20 2.88 0.98 2.47; C21 2.81 0.20 4.46; H22 3.90 0.32 4.62; H23 2.31 0.36 5.43; H24 2.62 -0.83 4.13; C25 2.67 2.66 3.75; H26 3.75 2.81 3.65; H27 2.39 2.94 4.77; H28 2.17 3.35 3.05; Al(s) 1.30 -1.85 0.09; Al(s) -0.99 1.41 -0.04; Ni(s) -1.10 -1.14 -0.20; Ni(s) 1.45 0.63 -0.20; Ni(s) -3.32 2.21 -0.09"}}, "notes": ["Whatever has over nine atoms other than H is in a wider cell than the rest. Each energy is taken against its own cell's clean slab."], "run_times": ["a search for a fragment's poses with the learned potential PET-MAD (140 atoms): 1,262 s on 16 vCPUs (AMD EPYC).", "a search for a step's saddles with the learned potential PET-MAD (140 atoms): 4,425 s on 16 vCPUs (Intel Xeon).", "rev-vdW-DF2 search for a saddle and its ends in our DFT code, with the learned potential PET-MAD choosing the steps, 2 runs (140 atoms): 1,396 to 2,135 s each on 16 vCPUs (AMD EPYC, Intel Xeon).", "rev-vdW-DF2 relaxation of a slab in our DFT code (112 atoms): 39 s on 16 vCPUs (AMD EPYC).", "rev-vdW-DF2 single point on a slab in our DFT code, with a search for lower electronic states, 3 runs (112 to 140 atoms): 30 to 761 s each on 16 vCPUs (AMD EPYC).", "r²SCAN+rVV10 single point on a slab in our DFT code, with a search for lower electronic states, 2 runs (112 to 140 atoms): 181 to 1,262 s each on 16 vCPUs (AMD EPYC, Intel Xeon).", "optB88-vdW single point on a slab in our DFT code, with a search for lower electronic states, 2 runs (112 to 140 atoms): 49 to 95 s each on 16 vCPUs (AMD EPYC).", "RPBE single point on a slab in our DFT code, with a search for lower electronic states, 2 runs (112 to 140 atoms): 39 to 93 s each on 16 vCPUs (AMD EPYC, Intel Xeon).", "searches for saddles and their ends with a learned potential, and not DFT (140 atoms): 22 s on one shared H100.", "rev-vdW-DF2 force constants of an adsorbate by finite differences in our DFT code, 5 runs (140 atoms): 1,000 to 3,774 s each on 16 vCPUs (AMD EPYC, Intel Xeon)."]}